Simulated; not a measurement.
{"material": "amorphous SiO₂/largely crystalline HfO₂ with an oxide layer of Gd", "family": "dipole layers between amorphous silica and largely crystalline hafnia", "design": {"dopant": "Gd", "codopant": null, "share": 50}, "added_cations_1e14_per_cm2": {"Gd": 7.26}, "method": "Learned potentials made this structure. NEP89 quenched the two films, and PET-MAD relaxed them, and then, with every mass set to 25 u, melted the middle of the stack at 5000 K, held it at 3200 K for 4.5 ps, cooled it to 1400 K in 9 ps and then to 100 K, and relaxed it. r²SCAN in VASP at 420 eV (PAW, Γ point, dipole correction) then relaxed it for up to 12 steps, towards 0.12 eV/Å. Atoms tagged 0 stayed where the potentials put them, and those tagged 2 moved as one body. A threshold shift is the vacuum step of a blank, which is the same stack with a layer of HfO₂, less this stack's. The learned potential is poor for open 4f shells, so it melted Y in place of Gd, and only the DFT relaxation tells the two apart. There Gd is trivalent, with its 4f electrons held in the core, so their levels are left out of the gap. Our DFT code has no PAW file of Eu, Gd or Yb with 4f in the core, so VASP calculated these cells. The undoped ones are our DFT code's.", "check_against_measurements": "This method missed its check: for six elements, differences between mean shifts were 0.32 V off, where 0.25 was allowed and predicting no change gives 0.44. That supports a large change's direction, and not its size. The other quantities are unchecked. Measured with Gd alone, in other stacks: about −0.35 V from a cap of unknown dose, though +0.11 V without the gate's silicon overlayer (Caraveo-Frescas et al., Applied Physics Letters, 2012).", "limits": "There is no silicon channel, gate metal or fixed charge, and the layer was put at the interface by hand. The potentials have no explicit long-range electrostatics. PET-MAD's energies favour large dipoles more than r²SCAN's do, so it probably exaggerates differences between layers. The slab's free faces can set its gap. The melt's height is fixed by an assumed volume for each oxide, which the added thickness mostly repeats.", "note": "This is one small glass. Its step scatters from glass to glass by 0.6 to 1.2 V, depending on the layer, so only the mean of many is a prediction. A state's shares are of its weight inside VASP's PAW spheres, and another division would give other shares.", "zero_of_the_shifts": "The blank only adds HfO₂ to HfO₂, which should shift nothing, yet its vacuum step lies 0.26 ± 0.05 V from that of the stack with no layer, for an unknown cause. So the zero of these shifts is unsure by about that much, and those from the blank were mostly more negative than the measured ones.", "threshold_shift_of_all_cells_V": {"mean": -0.396, "standard_error": 0.07, "cells": 127, "mean_from_the_stack_with_no_layer": -0.132}, "r2SCAN": {"vacuum_step_hafnia_less_silica_eV": -1.666, "slab_gap_eV": 3.982, "highest_filled_state_shares": {"Si": 0.0, "O": 0.92, "Hf": 0.01, "Gd": 0.07}, "lowest_empty_state_shares": {"Si": 0.0, "O": 0.15, "Hf": 0.82, "Gd": 0.03}, "threshold_shift_V": -0.426, "largest_force_left_eV_per_angstrom": 0.275, "dopants": {"Gd": {"effective_coordination_number": 4.78, "oxygen_bond_angstrom": 2.241, "share_of_its_oxygens_on_Si": 0.41, "share_of_its_oxygens_on_Hf": 0.52}}, "Si_O_Si_bridges": 43, "oxygens_on_one_Si": 10, "O_O_bonds": 0}, "structure_from_the_learned_potentials": {"cell_angstrom": [10.5, 10.5, 29.0], "elements": "Si O Si Si Si O O O O Si O O Si O O O O O Si O O Si O O Si Si O Si O Si O O O O Si O O Si O Si O O O Si Si O Si Si Si O Si O O O Si O O O O O O O O Si O O O O O Si O O O Hf Hf Hf Hf Hf Hf O Hf O Hf O O O O O Hf Hf O O O O Hf O O O Hf O O O O O Hf O O O O Hf Hf Hf Hf O O O O O O O O Hf O Hf O O O Hf O O O O Hf O O O O Hf O Hf O O Hf O O O O O Gd Gd O O O Gd O O Gd Gd O Gd O Gd O Gd", "tags": "11110110001110111110001100100110001001000111100100111100011001000011011112122121111121212221122221111212121121221211221111211221112211222222122211111111111111111111", "positions_angstrom": [[9.162, 8.668, 11.664], [2.501, 1.574, 14.301], [6.059, 6.344, 10.951], [2.712, 7.954, 9.154], [8.864, 7.868, 6.179], [10.044, 2.13, 11.654], [2.16, 7.805, 10.687], [5.533, 2.681, 6.516], [7.373, 4.471, 5.876], [2.384, 2.802, 8.732], [3.24, 9.561, 15.054], [9.262, 3.946, 10.148], [6.38, 8.376, 12.919], [10.433, 10.126, 8.407], [5.136, 5.286, 10.086], [8.714, 1.232, 9.57], [9.056, 8.122, 10.146], [3.222, 1.64, 9.494], [7.915, 7.438, 9.21], [9.747, 3.645, 5.227], [7.304, 3.575, 8.32], [9.928, 2.061, 5.608], [7.985, 8.069, 12.625], [0.699, 10.253, 14.679], [4.35, 5.27, 8.636], [6.373, 3.944, 7.027], [2.329, 9.786, 12.616], [0.784, 9.171, 7.395], [3.167, 4.187, 8.517], [1.752, 8.311, 12.162], [0.841, 4.512, 11.704], [6.188, 0.344, 5.498], [8.029, 0.079, 7.343], [1.421, 7.861, 8.081], [0.141, 3.413, 10.814], [2.064, 2.247, 7.268], [4.922, 0.519, 7.85], [5.883, 0.917, 11.966], [10.311, 8.581, 6.258], [8.949, 4.845, 6.009], [3.718, 6.763, 8.716], [2.186, 7.276, 13.335], [9.066, 10.256, 11.726], [8.536, 4.476, 8.846], [4.202, 0.363, 9.29], [1.906, 10.106, 6.712], [2.13, 1.106, 6.135], [8.78, 1.228, 11.177], [5.07, 1.144, 6.35], [5.334, 5.141, 7.368], [3.92, 9.603, 16.548], [3.424, 9.423, 9.19], [5.24, 0.484, 10.518], [7.918, 5.858, 9.275], [7.746, 10.481, 5.737], [3.649, 1.097, 5.552], [9.071, 6.394, 5.504], [5.349, 7.336, 12.138], [5.068, 1.855, 12.952], [9.815, 1.931, 7.236], [0.899, 1.515, 5.137], [6.178, 9.954, 12.65], [9.45, 4.824, 7.566], [9.256, 0.728, 8.175], [8.181, 7.773, 7.664], [7.981, 8.925, 5.297], [7.168, 5.544, 11.76], [7.336, 1.673, 11.729], [8.751, 1.072, 5.02], [2.212, 0.008, 14.102], [6.481, 7.646, 9.944], [1.04, 2.964, 9.565], [1.85, 8.891, 19.963], [7.011, 9.054, 23.551], [5.284, 7.297, 18.508], [8.761, 6.47, 22.452], [5.258, 1.219, 22.449], [3.507, 5.013, 19.923], [5.259, 6.468, 22.453], [5.303, 6.267, 20.358], [6.792, 4.79, 19.855], [10.176, 3.588, 14.109], [8.802, 1.838, 18.43], [1.769, 6.248, 20.363], [1.758, 10.349, 23.92], [10.119, 3.21, 19.126], [0.014, 5.062, 21.973], [7.239, 0.445, 18.142], [0.01, 9.057, 23.552], [1.759, 6.469, 22.456], [0.006, 10.311, 21.968], [1.64, 0.918, 20.344], [1.978, 3.821, 19.63], [3.508, 10.306, 21.965], [0.01, 3.805, 23.554], [7.011, 2.332, 22.162], [1.757, 2.655, 23.977], [6.326, 5.623, 18.089], [8.964, 7.36, 18.02], [0.257, 6.163, 18.28], [8.691, 5.828, 20.091], [8.761, 7.906, 23.979], [10.073, 6.304, 14.092], [5.259, 10.347, 23.922], [7.06, 9.86, 19.863], [0.011, 7.587, 22.162], [5.041, 0.25, 16.575], [7.064, 8.277, 18.195], [8.758, 10.348, 23.926], [3.438, 10.28, 19.829], [8.761, 1.219, 22.451], [3.51, 9.055, 23.55], [0.052, 9.895, 19.814], [1.759, 7.909, 23.98], [5.016, 3.715, 19.784], [2.975, 9.406, 17.84], [7.012, 10.305, 21.966], [3.509, 7.581, 22.164], [5.343, 0.837, 20.309], [8.817, 8.774, 19.933], [5.105, 8.932, 19.699], [7.372, 4.194, 16.559], [0.009, 2.339, 22.159], [1.513, 2.195, 18.539], [0.092, 8.646, 18.096], [7.011, 7.582, 22.162], [8.757, 5.097, 23.923], [1.78, 7.547, 18.275], [8.714, 0.863, 20.296], [0.027, 0.75, 18.204], [5.26, 2.655, 23.976], [3.506, 5.054, 21.97], [0.127, 4.99, 19.849], [3.503, 6.323, 18.361], [7.007, 5.056, 21.968], [3.509, 2.332, 22.162], [5.258, 5.096, 23.926], [3.508, 3.803, 23.553], [8.761, 2.656, 23.979], [1.757, 1.221, 22.448], [6.988, 4.514, 14.702], [5.26, 7.906, 23.976], [7.01, 3.803, 23.551], [1.759, 5.098, 23.932], [1.481, 2.774, 16.702], [5.501, 3.213, 16.529], [4.806, 8.172, 16.645], [1.954, 7.334, 16.217], [6.869, 9.299, 16.236], [4.368, 2.939, 14.657], [6.052, 8.124, 14.476], [3.441, 4.92, 14.454], [8.568, 5.737, 16.942], [8.514, 4.98, 13.336], [3.355, 1.375, 18.543], [8.823, 8.427, 16.226], [1.273, 5.014, 13.709], [5.411, 1.968, 18.28], [0.115, 8.333, 12.297], [0.128, 1.97, 15.316], [8.67, 2.497, 16.496], [3.838, 7.022, 14.772], [7.364, 3.249, 18.721], [0.18, 8.064, 15.096]]}, "structure_after_r2SCAN": {"cell_angstrom": [10.5, 10.5, 29.0], "elements": "Si O Si Si Si O O O O Si O O Si O O O O O Si O O Si O O Si Si O Si O Si O O O O Si O O Si O Si O O O Si Si O Si Si Si O Si O O O Si O O O O O O O O Si O O O O O Si O O O Hf Hf Hf Hf Hf Hf O Hf O Hf O O O O O Hf Hf O O O O Hf O O O Hf O O O O O Hf O O O O Hf Hf Hf Hf O O O O O O O O Hf O Hf O O O Hf O O O O Hf O O O O Hf O Hf O O Hf O O O O O Gd Gd O O O Gd O O Gd Gd O Gd O Gd O Gd", "tags": "11110110001110111110001100100110001001000111100100111100011001000011011112122121111121212221122221111212121121221211221111211221112211222222122211111111111111111111", "positions_angstrom": [[9.056, 8.573, 11.671], [2.488, 0.868, 14.434], [5.992, 6.201, 10.95], [2.682, 7.915, 9.162], [8.864, 7.868, 6.179], [10.061, 1.985, 11.657], [2.059, 7.587, 10.625], [5.533, 2.681, 6.516], [7.373, 4.471, 5.876], [2.384, 2.802, 8.732], [2.738, 8.647, 15.09], [9.237, 3.74, 10.12], [6.21, 8.28, 12.843], [10.433, 10.126, 8.407], [5.1, 5.149, 10.08], [8.698, 1.077, 9.62], [8.875, 8.323, 10.092], [3.222, 1.613, 9.48], [7.892, 7.41, 9.201], [9.747, 3.645, 5.227], [7.304, 3.575, 8.32], [9.928, 2.061, 5.608], [7.791, 8.016, 12.527], [0.402, 9.73, 14.678], [4.35, 5.27, 8.636], [6.373, 3.944, 7.027], [2.12, 9.284, 12.669], [0.784, 9.171, 7.395], [3.167, 4.187, 8.517], [1.535, 7.855, 12.118], [0.639, 4.371, 11.946], [6.188, 0.344, 5.498], [8.029, 0.079, 7.343], [1.421, 7.861, 8.081], [0.112, 3.335, 10.889], [2.064, 2.247, 7.268], [4.922, 0.519, 7.85], [5.838, 0.794, 11.872], [10.311, 8.581, 6.258], [8.949, 4.845, 6.009], [3.718, 6.763, 8.716], [1.982, 6.716, 13.172], [9.164, 10.153, 11.916], [8.572, 4.444, 8.869], [4.18, 0.321, 9.265], [1.906, 10.106, 6.712], [2.13, 1.106, 6.135], [8.805, 1.066, 11.224], [5.07, 1.144, 6.35], [5.334, 5.141, 7.368], [3.438, 8.5, 16.558], [3.37, 9.395, 9.245], [5.318, 0.353, 10.402], [8.188, 5.868, 9.451], [7.746, 10.481, 5.737], [3.649, 1.097, 5.552], [9.071, 6.394, 5.504], [5.176, 7.206, 12.058], [4.909, 1.777, 12.669], [9.815, 1.931, 7.236], [0.899, 1.515, 5.137], [5.958, 9.852, 12.658], [9.45, 4.824, 7.566], [9.256, 0.728, 8.175], [8.181, 7.773, 7.664], [7.981, 8.925, 5.297], [6.98, 5.381, 11.885], [7.346, 1.484, 11.798], [8.751, 1.072, 5.02], [1.964, -0.612, 14.186], [6.422, 7.443, 9.9], [1.102, 3.021, 9.654], [1.288, 7.695, 19.894], [6.453, 7.771, 23.56], [4.745, 6.168, 18.413], [8.203, 5.186, 22.461], [4.7, -0.065, 22.458], [2.953, 3.903, 19.926], [4.701, 5.184, 22.462], [4.757, 5.133, 20.331], [6.255, 3.696, 19.866], [9.872, 3.13, 14.268], [8.278, 0.748, 18.501], [1.237, 5.037, 20.422], [1.2, 9.066, 23.929], [9.584, 2.071, 19.225], [-0.544, 3.778, 21.982], [6.702, -0.599, 18.209], [-0.548, 7.773, 23.561], [1.201, 5.185, 22.465], [-0.552, 9.027, 21.976], [1.08, -0.304, 20.376], [1.45, 2.682, 19.655], [2.95, 9.022, 21.974], [-0.548, 2.521, 23.562], [6.453, 1.048, 22.17], [1.199, 1.371, 23.986], [5.865, 4.539, 18.072], [8.46, 6.36, 17.946], [-0.314, 5.131, 18.379], [8.147, 4.629, 20.205], [8.203, 6.622, 23.988], [9.62, 5.902, 14.17], [4.701, 9.063, 23.931], [6.502, 8.709, 19.868], [-0.547, 6.304, 22.17], [4.478, -0.804, 16.734], [6.523, 7.198, 18.203], [8.2, 9.064, 23.935], [2.895, 9.058, 19.832], [8.203, -0.064, 22.46], [2.952, 7.771, 23.559], [-0.453, 8.728, 19.79], [1.201, 6.625, 23.989], [4.472, 2.622, 19.755], [2.514, 8.173, 17.831], [6.454, 9.021, 21.975], [2.951, 6.297, 22.173], [4.808, -0.376, 20.321], [8.329, 7.624, 19.834], [4.553, 7.75, 19.654], [6.926, 3.188, 16.592], [-0.549, 1.055, 22.168], [0.972, 1.056, 18.619], [-0.362, 7.602, 17.916], [6.453, 6.298, 22.171], [8.199, 3.813, 23.932], [1.25, 6.386, 18.124], [8.154, -0.318, 20.318], [-0.522, -0.358, 18.253], [4.702, 1.371, 23.985], [2.948, 3.77, 21.979], [-0.412, 3.865, 19.889], [2.96, 5.209, 18.343], [6.449, 3.772, 21.977], [2.951, 1.048, 22.171], [4.7, 3.812, 23.935], [2.95, 2.52, 23.562], [8.203, 1.372, 23.988], [1.199, -0.063, 22.457], [6.547, 3.651, 14.732], [4.702, 6.622, 23.985], [6.452, 2.519, 23.56], [1.201, 3.814, 23.941], [0.936, 1.84, 16.874], [5.124, 2.203, 16.536], [4.381, 7.098, 16.467], [1.308, 6.251, 16.121], [6.416, 8.524, 16.368], [4.207, 2.463, 14.536], [5.856, 7.856, 14.351], [3.268, 4.436, 14.399], [8.123, 4.732, 16.883], [8.184, 4.448, 13.461], [2.775, 0.176, 18.604], [8.29, 7.497, 16.259], [0.958, 4.679, 14.097], [4.831, 0.905, 18.281], [-0.092, 7.895, 12.21], [-0.34, 1.339, 15.31], [8.205, 1.473, 16.546], [3.902, 6.47, 14.189], [6.867, 2.171, 18.759], [-0.239, 7.582, 15.296]]}, "run_times": ["melt and quench of 2 cells with the learned potential PET-MAD, 64 runs (164 atoms): 2,354 to 4,982 s each on 4 vCPUs (AMD EPYC, Intel Xeon).", "r²SCAN relaxation in VASP, 128 runs (164 atoms): 1,077 to 14,718 s each on 16 vCPUs (AMD EPYC, Intel Xeon).", "HSE06 single point in VASP, 4 runs (164 atoms): 1,086 to 1,858 s each on 16 vCPUs (AMD EPYC)."]}